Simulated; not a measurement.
{"formula": "Ca6(Te2O6)(TeO3)2Br4", "space_group": "C2/m", "property": "electric field gradients and quadrupole couplings", "method": {"name": "r²SCAN", "program": "dft", "known_error": "In our tests on 74 crystals, 83 quadrupole couplings of various elements lay typically 10% from the measured ones, and within 25% four times in five, though small ones can be far off."}, "notes": ["The gradients are for atoms at rest. Vzz is the tensor's principal value of largest size. A coupling is the size of eQVzz/h, for the isotope's tabulated quadrupole moment Q (Stone, IAEA, INDC(NDS)-0833, 2021). A site's number counts its element's sites in the structure's order.", "Spin–orbit coupling is left out, which can move the gradients at and beside Te. In our tests it moved some heavy elements' by next to nothing, and Bi's in Bi₂Se₃ by over half.", "The remaining notes are on the crystal's structure and ground state.", "The gap in r²SCAN is typically 20 to 30% too narrow, by our tests."], "structure": {"cell": {"a": 16.416, "b": 5.54, "c": 10.835, "beta": 106.85}, "sites": [["Ca", "4i", 0.028, 0, 0.1816], ["Ca", "4i", 0.2551, 0, 0.2264], ["Ca", "4i", 0.3274, 0, 0.6096], ["Te", "4i", 0.1193, 0, 0.5659], ["Te", "4i", 0.3934, 0, 0.9466], ["Br", "4i", 0.1748, 0, 0.8965], ["Br", "4i", 0.4735, 0, 0.3024], ["O", "4g", 0, 0.2787, 0], ["O", "4i", 0.1023, 0, 0.3901], ["O", "8j", 0.1408, 0.2659, 0.1884], ["O", "8j", 0.2008, 0.2475, 0.596]], "relaxed_in": "r²SCAN", "starting_structure": "a guess, made by putting other elements into another crystal's structure, and relaxing or resizing it with learned potentials"}, "values": {"sites": {"Ca1": {"Vzz_1e21_V_per_m2": -3.06, "asymmetry": 0.46, "isotope": "43Ca", "quadrupole_coupling_size_MHz": 3.02, "highest_NQR_line_MHz": 0.633}, "Ca2": {"Vzz_1e21_V_per_m2": 4.06, "asymmetry": 0.09, "isotope": "43Ca", "quadrupole_coupling_size_MHz": 4.0, "highest_NQR_line_MHz": 0.857}, "Ca3": {"Vzz_1e21_V_per_m2": -2.15, "asymmetry": 0.44, "isotope": "43Ca", "quadrupole_coupling_size_MHz": 2.12, "highest_NQR_line_MHz": 0.445}, "Te1": {"Vzz_1e21_V_per_m2": -46.4, "asymmetry": 0.16}, "Te2": {"Vzz_1e21_V_per_m2": -46.4, "asymmetry": 0.25}, "Br1": {"Vzz_1e21_V_per_m2": -1.92, "asymmetry": 0.38, "Vzz_axis": "along b", "isotope": "79Br", "quadrupole_coupling_size_MHz": 14.3, "highest_NQR_line_MHz": 7.34}, "Br2": {"Vzz_1e21_V_per_m2": 3.43, "asymmetry": 0.72, "Vzz_axis": "towards a neighbouring Ca", "isotope": "79Br", "quadrupole_coupling_size_MHz": 25.6, "highest_NQR_line_MHz": 13.9}, "O1": {"Vzz_1e21_V_per_m2": 7.93, "asymmetry": 0.78, "isotope": "17O", "quadrupole_coupling_size_MHz": 4.91, "highest_NQR_line_MHz": 1.35}, "O2": {"Vzz_1e21_V_per_m2": 9.93, "asymmetry": 0.25, "isotope": "17O", "quadrupole_coupling_size_MHz": 6.15, "highest_NQR_line_MHz": 1.82}, "O3": {"Vzz_1e21_V_per_m2": 9.9, "asymmetry": 0.31, "isotope": "17O", "quadrupole_coupling_size_MHz": 6.13, "highest_NQR_line_MHz": 1.8}, "O4": {"Vzz_1e21_V_per_m2": 10.3, "asymmetry": 0.15, "isotope": "17O", "quadrupole_coupling_size_MHz": 6.34, "highest_NQR_line_MHz": 1.9}}}, "ground_state": {"method": "r²SCAN", "program": "dft", "energy_above_hull_meV_per_atom": 0, "magnetic_order": "none"}, "notes_on_the_results": {"notes": ["By Löwdin's projections, Br1's p orbital along the axis of Vzz holds 1.87 electrons, and the two across it 1.85 each on average; Br2's p orbital along the axis of Vzz holds 1.84 electrons, and the two across it 1.88 each on average. These counts move charge from anions to cations, so they compare only between sites with like neighbours, and to about 0.03 electron. In our tests an imbalance of under 0.2 electron followed the gradient poorly."]}, "run_times": {"this_property": ["r²SCAN single point with electric field gradients (26 atoms, 108 k-points): 23 s on 16 vCPUs (Intel Xeon).", "r²SCAN single point (26 atoms, 108 k-points): 34 s on 16 vCPUs (Intel Xeon).", "Together these used 15 vCPU-minutes."]}}